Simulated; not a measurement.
{"material": "amorphous Ge₄₄S₃₂Te₂₄", "family": "selector and phase-change alloys", "design": {"base": "Ge", "second": "Te", "second_percent": 24, "third": "S", "third_percent": 32, "fourth": null, "fourth_percent": 0}, "nominal_atomic_percent": {"Ge": 44.0, "S": 32.0, "Te": 24.0}, "method": "One cell of this glass, which learned potentials quenched from the melt and DFT then relaxed. One cell's values scatter about the glass's. The melts were cooled under a load, which was chosen to bring six trial glasses near their measured densities. So fast a quench leaves more disorder than a real glass has, and the composition may really crystallise or unmix. VASP then calculated the cells in r²SCAN+rVV10 at one k-point, without spin. A cell counts as relaxed if no force is over 0.15 eV/Å. A learned potential proposes how the ions follow a strain or a field, and directions in which it slides are pinned. That can leave one cell's modulus a fifth too high. The moduli are Voigt's averages, an upper bound. Neighbours are counted within 0.4 Å of the sum of their covalent radii but not across four-membered rings, and their means are over the atoms. The mean bond length averages each kind of bond's median. The formation energy is from the elements' crystals and molecules, whose runs had their own cutoff and k-meshes, with no correction. The electrons' responses are plain r²SCAN's. The spectrum is of independent electrons on a finer mesh, with the empty bands raised by HSE06's shift. Tauc's line is fitted where α is 100,000 to 400,000 per cm. The index is at 1550 nm, from that spectrum alone. The index leaves out the defects' absorption, below the Tauc gap or under 0.25 eV in r²SCAN. From that cut up to the foot of the range of Tauc's fit, or to 0.2 eV above the cut if that is higher, ε₂ is capped by a curve of Tauc's form, (1 − cut/E)², which is scaled to meet the spectrum there, so that ε₂ falls to zero with no step. That shape is a choice. The cut, and the share of ε₂ that the cap keeps, are the whole glass's. A nearly gapless cell's index can be a fifth from the others'.", "check_against_measurements": {"summary": "Against measurements on chalcogenide films and glasses, this method's mean error, and its root-mean-square error in a change, were: density 3% low and 4% (32 cases, and 1 with no value); Young's modulus 14% low and 20% (32 cases); index 7% high and 11% (18 cases); dielectric constant κ 4% high and 24% (8 cases, and 2 with no value); Tauc gap 22% low and 29% (27 cases). Over amorphous materials of all sorts, they were 1% high and 2% for 50 bond lengths, and 1% high and 13% for 53 coordination numbers. Between like materials the Tauc gap did no better than predicting no change. There were too few cases to judge dielectric constant κ. No formation energy or thermal conductivity was compared. The check didn't have the cap on the spectrum, so the errors with that are untested.", "properties": {"density": {"bar": "met", "least_change_taken_as_resolved": "10%"}, "Young's modulus": {"bar": "missed, with an error in a change of 20%, against a bar of 13% and 44% for predicting no change", "least_change_taken_as_resolved": "22%"}, "refractive index": {"bar": "missed, with an error in a change of 11%, against a bar of 3.5% and 22% for predicting no change", "least_change_taken_as_resolved": "13%"}, "mean bond length": {"bar": "missed, with an error in a change of 2.7% among films, against a bar of 2% and 22% for predicting no change", "least_change_taken_as_resolved": "4%"}, "mean coordination number": {"bar": "missed, with an error in a change of 13% (15% among films), against a bar of 10% and 69% for predicting no change", "least_change_taken_as_resolved": "17%"}}, "failed": {"Tauc gap, between like materials": "an error in a change of 29%, against a bar of 9% and 24% for predicting no change"}}, "atoms_in_the_cell": {"Ge": 44, "S": 32, "Te": 24}, "density_g_per_cm3": 4.444, "youngs_modulus_gpa": null, "mean_coordination": 2.84, "mean_bond_length_angstrom": 2.512, "formation_energy_ev_per_atom": -0.091, "static_dielectric_constant": null, "refractive_index": 3.547, "tauc_gap_ev": null, "bulk_modulus_gpa": null, "shear_modulus_gpa": null, "electronic_dielectric_constant": null, "hse06_gap_between_levels_at_gamma_ev": 0.923, "failures": [], "structure_from_the_learned_potential": {"cubic_cell_side_angstrom": 13.981, "positions_angstrom": {"Ge": [[9.388, 6.239, 2.844], [11.764, 12.258, 10.924], [1.823, 0.13, 4.774], [4.807, 12.011, 0.578], [11.822, 5.594, 0.387], [13.68, 6.65, 7.738], [6.47, 4.181, 0.667], [5.73, 5.251, 5.86], [11.162, 10.409, 7.64], [11.501, 10.942, 0.02], [13.683, 3.579, 9.921], [1.697, 4.349, 13.785], [8.704, 1.518, 9.316], [4.941, 10.908, 12.31], [2.6, 8.383, 0.506], [9.641, 8.511, 11.137], [2.749, 12.545, 1.9], [6.763, 11.421, 10.526], [8.122, 12.297, 1.635], [7.029, 2.894, 11.743], [0.017, 8.326, 9.71], [6.469, 0.085, 5.319], [1.214, 3.211, 6.155], [11.47, 3.893, 5.971], [7.712, 8.93, 7.081], [0.725, 10.829, 4.415], [4.227, 6.244, 11.819], [13.961, 5.445, 1.911], [1.35, 4.511, 4.008], [11.65, 1.719, 11.478], [4.673, 7.932, 7.974], [4.92, 2.419, 13.643], [11.451, 10.286, 2.967], [7.193, 5.089, 9.149], [1.505, 13.906, 12.165], [12.171, 5.827, 11.846], [6.975, 8.793, 0.722], [1.738, 0.82, 1.495], [2.746, 10.567, 11.13], [3.494, 1.149, 10.127], [8.315, 2.558, 5.461], [2.429, 7.898, 3.706], [9.971, 3.814, 2.423], [9.073, 11.506, 5.095]], "S": [[8.356, 13.241, 3.887], [10.909, 12.124, 6.192], [1.168, 0.636, 10.113], [10.312, 2.412, 4.304], [2.135, 9.391, 5.361], [0.584, 12.573, 5.809], [6.225, 10.803, 1.947], [5.242, 8.81, 13.079], [0.783, 7.697, 2.194], [2.879, 6.028, 4.819], [6.708, 8.648, 9.049], [11.844, 3.411, 1.195], [5.057, 5.579, 8.252], [11.412, 12.262, 1.997], [3.736, 0.055, 12.262], [2.078, 8.439, 10.742], [12.807, 9.674, 4.631], [8.298, 0.797, 6.817], [3.999, 8.616, 2.361], [9.343, 9.82, 3.657], [9.713, 6.305, 0.523], [0.396, 1.024, 3.287], [7.473, 11.118, 6.588], [3.322, 6.115, 0.052], [6.511, 2.22, 4.283], [0.356, 5.232, 11.595], [6.466, 2.836, 9.456], [0.999, 11.169, 2.221], [11.877, 9.015, 1.242], [3.601, 13.074, 3.904], [2.788, 1.548, 6.21], [0.424, 1.197, 13.677]], "Te": [[3.012, 11.336, 8.639], [12.354, 8.504, 11.85], [12.865, 5.745, 4.498], [6.133, 0.171, 1.145], [0.823, 11.473, 12.636], [13.087, 1.893, 6.691], [9.635, 3.49, 11.099], [8.403, 4.926, 6.536], [5.961, 7.962, 5.426], [11.696, 5.355, 9.056], [3.34, 3.615, 11.69], [11.38, 0.325, 9.206], [9.707, 10.893, 9.765], [6.871, 5.644, 12.417], [10.191, 8.095, 6.935], [7.637, 13.906, 11.492], [8.792, 10.22, 13.128], [10.132, 13.723, 12.746], [3.291, 2.852, 1.842], [13.618, 10.692, 8.528], [6.728, 5.785, 2.686], [1.646, 4.753, 8.302], [8.459, 2.481, 0.782], [5.183, 13.002, 8.88]]}}, "structure_relaxed_by_dft": {"cubic_cell_side_angstrom": 13.962, "positions_angstrom": {"Ge": [[9.673, 6.159, 2.884], [11.924, 12.436, 10.744], [1.919, 13.871, 4.667], [4.726, 12.068, 0.386], [12.253, 5.12, 0.642], [0.301, 6.376, 7.712], [6.786, 4.258, 0.796], [5.742, 5.395, 5.809], [11.101, 10.458, 7.592], [11.4, 10.893, 13.901], [13.669, 2.902, 9.277], [1.511, 4.707, 13.764], [8.655, 1.887, 9.064], [4.957, 10.926, 12.15], [2.963, 8.497, 0.288], [9.711, 8.426, 11.084], [2.626, 12.445, 1.72], [6.691, 11.457, 10.249], [8.094, 12.487, 1.532], [7.148, 3.049, 11.669], [0.01, 8.233, 9.735], [6.172, 0.168, 5.193], [1.431, 3.046, 5.954], [11.273, 3.569, 6.618], [7.565, 9.113, 7.138], [0.663, 10.694, 4.352], [4.168, 6.003, 11.878], [13.517, 5.609, 2.845], [1.584, 4.265, 3.718], [11.626, 1.829, 11.314], [4.424, 8.157, 7.84], [5.422, 2.584, 13.526], [11.3, 10.334, 2.939], [6.995, 5.36, 9.196], [1.433, 13.859, 12.131], [12.517, 5.465, 11.928], [6.946, 8.908, 0.81], [1.765, 0.858, 1.501], [2.734, 10.6, 11.059], [3.325, 1.178, 9.92], [8.163, 2.57, 5.488], [2.368, 7.816, 3.596], [10.115, 3.636, 2.687], [8.942, 11.614, 5.071]], "S": [[8.202, 13.334, 3.84], [10.811, 12.208, 6.152], [0.98, 0.511, 10.028], [10.205, 2.221, 4.532], [1.99, 9.179, 5.341], [0.653, 12.415, 5.784], [6.18, 11.008, 1.857], [5.199, 8.83, 13.112], [0.642, 7.543, 2.253], [2.933, 5.896, 4.612], [6.42, 8.933, 9.067], [12.001, 3.003, 1.597], [4.927, 5.834, 8.15], [11.249, 12.291, 1.91], [3.654, 13.87, 11.965], [2.149, 8.471, 10.657], [12.643, 9.673, 4.606], [7.877, 0.816, 6.86], [3.972, 8.745, 2.413], [9.186, 9.885, 3.676], [10.155, 6.03, 0.61], [0.391, 0.84, 3.299], [7.384, 11.297, 6.642], [3.455, 6.157, 0.173], [6.374, 2.331, 4.24], [0.827, 5.419, 11.631], [6.231, 3.153, 9.574], [0.875, 11.059, 2.148], [11.682, 9.011, 1.245], [3.604, 12.751, 3.731], [2.941, 1.324, 6.048], [0.466, 1.27, 13.643]], "Te": [[2.925, 11.391, 8.563], [12.326, 8.266, 11.974], [12.506, 5.724, 5.425], [5.883, 0.379, 1.076], [0.751, 11.424, 12.623], [13.3, 1.723, 6.797], [9.704, 3.73, 11.162], [8.371, 4.924, 6.651], [5.956, 8.126, 5.354], [12.05, 5.381, 8.917], [3.315, 3.361, 12.133], [11.136, 0.486, 8.993], [9.83, 10.908, 9.845], [6.906, 5.713, 12.482], [10.0, 8.162, 6.99], [7.689, 0.167, 11.115], [8.678, 10.225, 13.003], [10.07, 13.818, 12.52], [3.324, 2.835, 2.254], [13.548, 10.658, 8.512], [6.912, 5.835, 2.79], [1.987, 4.141, 8.297], [8.628, 2.465, 0.856], [5.052, 13.129, 8.635]]}}, "notes_on_the_results": {"why_null": "Values of tauc_gap_ev that aren't known to be sound are left out. Values of youngs_modulus_gpa, bulk_modulus_gpa, shear_modulus_gpa, static_dielectric_constant and electronic_dielectric_constant that aren't known to be sound are left out."}, "run_times": ["melt and quench on a learned NEP in LAMMPS, and an anneal on PET-MAD-S 1.6, 6 runs (100 atoms): 924 to 1,531 s each on 4 vCPUs (AMD EPYC, Intel Xeon).", "r²SCAN+rVV10 relaxation in VASP, 6 runs (100 atoms): 394 to 1,785 s each on 16 vCPUs (AMD EPYC).", "r²SCAN response to a field in VASP, with no result: 99 s on 16 vCPUs (AMD EPYC).", "r²SCAN+rVV10 elastic constants in VASP, 6 runs (100 atoms): 879 to 1,251 s each on 16 vCPUs (AMD EPYC, Intel Xeon).", "HSE06 levels in VASP, 4 runs (100 atoms): 177 to 240 s each on 16 vCPUs (AMD EPYC).", "r²SCAN optical spectrum in VASP, 4 runs (100 atoms): 250 to 822 s each on 16 vCPUs (AMD EPYC, Intel Xeon).", "r²SCAN response to a field in VASP, 3 runs (100 atoms): 1,194 to 2,294 s each on 16 vCPUs (AMD EPYC, Intel Xeon).", "r²SCAN+rVV10 force constants in VASP, 3 runs (100 atoms): 390 to 795 s each on 16 vCPUs (AMD EPYC, Intel Xeon)."]}